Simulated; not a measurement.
{"formula": "Mg2Ir5ZnB2", "space_group": "P4/mbm", "property": "plasma frequency and Fermi velocity", "method": {"name": "r²SCAN", "program": "The DFT code and BoltzTraP2 26.3.1", "known_error": "In our tests on 28 metals, its plasma frequencies missed the measured ones by 13% in the median and were mostly too high, most of all in the magnets Fe and FeSn, at 1.7 and 2.6 times the measured."}, "notes": ["BoltzTraP2 interpolated the bands from 3720 irreducible k-points. The sums over the Fermi surface are at 300 K, without spin–orbit coupling. The plasma frequency is Drude's, unscreened. All electrons are taken to have one mean free path λ, which isn't calculated. Correlations that make electrons heavier are left out."], "values": {"plasma_frequency_eV": 5.34, "rms_fermi_velocity_1e5_m_per_s": 7.01, "resistivity_times_mean_free_path_1e-16_ohm_m2": 12.7, "lowest_plasma_frequency_eV": 4.02, "highest_plasma_frequency_eV": 7.28, "resistivity_times_mean_free_path_along_best_axis_1e-16_ohm_m2": 7.15, "resistivity_times_mean_free_path_along_worst_axis_1e-16_ohm_m2": 20.8}, "structure": {"cell": {"a": 9.39, "c": 2.919}, "sites": [["Mg", "4g", 0.1767, 0.6767, 0], ["Ir", "2c", 0, 0.5, 0.5], ["Ir", "8j", 0.0707, 0.2152, 0.5], ["Zn", "2a", 0, 0, 0], ["B", "4g", 0.373, 0.873, 0]], "relaxed_in": "r²SCAN", "starting_structure": "a calculated one from the Materials Project"}, "ground_state": {"method": "r²SCAN", "program": "dft", "energy_above_hull_meV_per_atom": 0, "magnetic_order": "none"}, "notes_on_the_results": {"notes": ["The plasma frequency is 4.02 eV in the ab plane and 7.28 along c, with a root mean square of 5.34.", "The resistivity times λ is 20.8 × 10⁻¹⁶ Ω m² in the ab plane and 7.15 along c, with a harmonic mean of 12.7."]}, "run_times": {"this_property": ["r²SCAN single point with band energies, 16 runs (20 atoms, 162 k-points): from 10 s (bands at 45 k-points) to 47 s (bands at 704 k-points) on 16 vCPUs (AMD EPYC), summing to 8.6 min.", "BoltzTraP2, band interpolation and Boltzmann transport, 5 runs (20 atoms): from 4 s (12 bands, 45 irreducible k-points) to 20 s (13 bands, 1,408 irreducible k-points) on 4 vCPUs (AMD EPYC), summing to 48 s.", "BoltzTraP2, band interpolation and Boltzmann transport (20 atoms, 13 bands, 3,720 irreducible k-points): 83 s on 32 vCPUs (AMD EPYC).", "Together these used 3.1 vCPU-hours."]}}